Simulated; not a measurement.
{"material": "amorphous Ti₀.₈La₀.₂O₁.₁₆N₀.₅ on 4H-SiC", "family": "amorphous insulators on GaN and silicon carbide", "design": {"channel": "4H-SiC", "host": "Ti", "guest": "La", "share": 0.2, "nitrogen": 0.3}, "what": "one cell of amorphous Ti₀.₈La₀.₂O₁.₁₆N₀.₅", "formula": "La8Ti32N20O46", "method": "Quenched from the melt with the learned potential PET-MAD, which also gave the vibrations, and relaxed with its cell in r²SCAN (our DFT code). The gap with vibrations is from one snapshot, so its difference from the gap at rest is noisy. A gap is at Γ. It passes over one filled level for every 20 anions, and up to as many empty ones that are spread over fewer than ten atoms. The optical permittivity is from r²SCAN in VASP.", "check_against_measurements": {"summary": "Barriers for holes were compared with 18 photoemission values from three groups, mostly of simple oxides on GaN. A change of insulator within one group's values was 0.63 eV off, against 1.03 eV for predicting no change, but among the metal oxides alone it was hardly better than predicting no change. Barriers for electrons failed the same check (1.6 eV off, no better than no change), and oxynitrides, the interface's own dipole and the other properties are unchecked.", "properties": {"barrier for holes": {"bar": "missed, with an error in a change of 0.63 eV, where 0.5 was allowed and predicting no change gives 1.03", "least_change_taken_as_resolved": "0.65 eV"}}, "failed": {"barrier for electrons": "an error in a change of 1.63 eV, against a bar of 0.50 and 1.60 for predicting no change"}}, "known_limit": "Against 12 measured cases on GaN and SiC, ten of this method's conduction edges were within about 0.8 eV, as often high as low. MgO's was about 3 eV too low, and that of an oxide of Al and Ti 1.5 eV too high. So a change in the barrier for electrons between insulators was no better than predicting none.", "caveats": ["By our own rule, a cell is partly crystallised if its cations' strongest Bragg peak is over half a perfect crystal's. Glassy ones have 0.15 to 0.4 of it, and some lie between.", "The hybrid's gaps of these glasses can miss those of real films by about 2 eV either way. Silica's is 9.9 eV against a measured 8.9 (Afanas'ev and Stesmans, 2000), and MgO's barriers on GaN are 2.3 eV for holes and 0.1 for electrons, against a measured 1.2 and 2.8 (Supardan and colleagues, 2019)."], "quench_ps": 15.0, "partly_crystallised": false, "gap_ev": {"r2scan": 2.423, "hse06": 3.343, "dielectric_dependent_pbe0": 3.365, "dielectric_dependent_pbe0_with_vibrations": 3.1}, "cations": {"La": {"anions_around": 7.375, "median_bond_angstrom": 2.519}, "Ti": {"anions_around": 5.5, "median_bond_angstrom": 1.976}}, "largest_force_left_ev_angstrom": 0.041, "structure_from_learned_potential": {"lattice_angstrom": [[11.087, 0.0, 0.0], [0.0, 11.087, 0.0], [0.0, 0.0, 11.087]], "sites_fractional": [["O", 0.2057, 0.5341, 0.2318], ["La", 0.4122, 0.5094, 0.3101], ["Ti", 0.0195, 0.9655, 0.4412], ["Ti", 0.2343, 0.4973, 0.0723], ["Ti", 0.7932, 0.5756, 0.8405], ["Ti", 0.4369, 0.3745, 0.5676], ["O", 0.2965, 0.3493, 0.1188], ["O", 0.8741, 0.696, 0.9523], ["O", 0.7627, 0.6771, 0.344], ["N", 0.1941, 0.6374, 0.7663], ["O", 0.0122, 0.7931, 0.7539], ["O", 0.3997, 0.9448, 0.9154], ["Ti", 0.746, 0.0919, 0.888], ["Ti", 0.0594, 0.6542, 0.8695], ["N", 0.1719, 0.9494, 0.8263], ["Ti", 0.9276, 0.1512, 0.6182], ["La", 0.9678, 0.3377, 0.8538], ["Ti", 0.358, 0.8002, 0.5082], ["La", 0.8893, 0.7266, 0.5894], ["Ti", 0.1961, 0.806, 0.7132], ["O", 0.8203, 0.4722, 0.9728], ["O", 0.4926, 0.6074, 0.7765], ["O", 0.0389, 0.1419, 0.7594], ["N", 0.9687, 0.8079, 0.4117], ["N", 0.9443, 0.7281, 0.1745], ["Ti", 0.843, 0.834, 0.2887], ["Ti", 0.661, 0.0111, 0.1784], ["N", 0.8874, 0.988, 0.9109], ["O", 0.9838, 0.5404, 0.4236], ["Ti", 0.0044, 0.9681, 0.7874], ["N", 0.6245, 0.0906, 0.0229], ["O", 0.52, 0.7491, 0.5384], ["Ti", 0.7764, 0.3901, 0.5981], ["O", 0.9604, 0.9751, 0.6161], ["O", 0.7155, 0.6979, 0.7404], ["Ti", 0.8337, 0.5159, 0.3726], ["N", 0.0699, 0.5276, 0.0043], ["Ti", 0.2078, 0.9149, 0.0057], ["Ti", 0.468, 0.5669, 0.9454], ["N", 0.7759, 0.137, 0.5315], ["O", 0.3874, 0.5936, 0.1023], ["O", 0.8524, 0.4833, 0.204], ["N", 0.2741, 0.0527, 0.0917], ["Ti", 0.9542, 0.1098, 0.0656], ["Ti", 0.4858, 0.3175, 0.8763], ["O", 0.521, 0.7352, 0.9849], ["N", 0.2849, 0.8198, 0.1445], ["O", 0.1288, 0.2813, 0.2834], ["N", 0.8141, 0.9335, 0.1347], ["Ti", 0.6493, 0.148, 0.6539], ["O", 0.402, 0.3358, 0.7314], ["O", 0.4889, 0.9432, 0.1581], ["O", 0.6021, 0.3972, 0.2814], ["N", 0.0078, 0.1611, 0.4664], ["O", 0.5639, 0.4328, 0.9795], ["O", 0.1591, 0.36, 0.7684], ["O", 0.0859, 0.2048, 0.0363], ["Ti", 0.6231, 0.7537, 0.3987], ["O", 0.5135, 0.7002, 0.2742], ["Ti", 0.869, 0.1673, 0.3666], ["Ti", 0.9277, 0.846, 0.0446], ["O", 0.3587, 0.8331, 0.6834], ["O", 0.1016, 0.7734, 0.9757], ["O", 0.1773, 0.8219, 0.5521], ["Ti", 0.3944, 0.1152, 0.4561], ["N", 0.6582, 0.8903, 0.3135], ["O", 0.3935, 0.1999, 0.9405], ["O", 0.3774, 0.9338, 0.4075], ["O", 0.6599, 0.0086, 0.764], ["O", 0.1477, 0.95, 0.3236], ["O", 0.0545, 0.9658, 0.0804], ["La", 0.2518, 0.1498, 0.7757], ["Ti", 0.4459, 0.767, 0.1327], ["Ti", 0.6165, 0.2762, 0.3936], ["Ti", 0.6932, 0.9981, 0.451], ["O", 0.5092, 0.5138, 0.5287], ["N", 0.3325, 0.4767, 0.9116], ["O", 0.8986, 0.1907, 0.1998], ["O", 0.6195, 0.3102, 0.5773], ["N", 0.8686, 0.9992, 0.361], ["N", 0.7022, 0.4632, 0.7433], ["O", 0.3126, 0.6755, 0.4171], ["O", 0.598, 0.2282, 0.8105], ["N", 0.4417, 0.2867, 0.4251], ["Ti", 0.4455, 0.0528, 0.0214], ["La", 0.5418, 0.8351, 0.7812], ["La", 0.1056, 0.3593, 0.4717], ["Ti", 0.9221, 0.58, 0.0823], ["N", 0.5496, 0.0734, 0.5328], ["O", 0.9373, 0.5565, 0.7687], ["O", 0.3228, 0.1324, 0.2945], ["O", 0.7249, 0.8536, 0.5285], ["N", 0.7547, 0.5441, 0.5342], ["O", 0.8067, 0.1901, 0.7502], ["Ti", 0.6162, 0.5775, 0.6549], ["La", 0.1291, 0.7177, 0.3051], ["N", 0.6672, 0.1446, 0.2943], ["O", 0.2872, 0.1447, 0.5699], ["La", 0.7243, 0.3266, 0.1164], ["Ti", 0.2957, 0.968, 0.2495], ["Ti", 0.2144, 0.2172, 0.1683], ["Ti", 0.2664, 0.4785, 0.7516], ["O", 0.8438, 0.2128, 0.978], ["O", 0.9371, 0.3385, 0.6252], ["O", 0.2813, 0.4464, 0.5706], ["O", 0.8008, 0.3452, 0.4098]]}, "structure_after_r2scan": {"lattice_angstrom": [[11.123, 0.424, -0.087], [0.424, 11.137, -0.001], [-0.087, -0.001, 11.07]], "sites_fractional": [["O", 0.225, 0.5339, 0.2331], ["La", 0.4203, 0.5233, 0.3206], ["Ti", 0.0332, 0.9529, 0.4507], ["Ti", 0.2439, 0.4963, 0.0697], ["Ti", 0.7975, 0.5792, 0.8351], ["Ti", 0.4307, 0.3737, 0.5709], ["O", 0.277, 0.3403, 0.1061], ["O", 0.8663, 0.7004, 0.9523], ["O", 0.7789, 0.6835, 0.3563], ["N", 0.1948, 0.6326, 0.7723], ["O", 0.0151, 0.792, 0.7516], ["O", 0.4174, 0.9801, 0.8789], ["Ti", 0.7257, 0.1001, 0.8922], ["Ti", 0.0594, 0.6548, 0.8677], ["N", 0.1756, 0.937, 0.8366], ["Ti", 0.9282, 0.1459, 0.6179], ["La", 0.9597, 0.3278, 0.8503], ["Ti", 0.3575, 0.8112, 0.5115], ["La", 0.8953, 0.7138, 0.5818], ["Ti", 0.2013, 0.8041, 0.7209], ["O", 0.827, 0.4773, 0.9738], ["O", 0.5136, 0.6099, 0.7856], ["O", 0.0418, 0.1324, 0.758], ["N", 0.9837, 0.7997, 0.4108], ["N", 0.9392, 0.7278, 0.1729], ["Ti", 0.847, 0.8315, 0.2914], ["Ti", 0.6535, 0.0107, 0.1797], ["N", 0.8877, 0.9923, 0.912], ["O", 0.9794, 0.5251, 0.4381], ["Ti", 0.0025, 0.9647, 0.7911], ["N", 0.6138, 0.088, 0.0202], ["O", 0.5274, 0.7477, 0.5393], ["Ti", 0.7737, 0.3797, 0.5976], ["O", 0.9546, 0.973, 0.6204], ["O", 0.7208, 0.6974, 0.7289], ["Ti", 0.8347, 0.5079, 0.3756], ["N", 0.0766, 0.5354, 0.0119], ["Ti", 0.1872, 0.9134, 0.0181], ["Ti", 0.4758, 0.5673, 0.9441], ["N", 0.7756, 0.1432, 0.5242], ["O", 0.3977, 0.5945, 0.1013], ["O", 0.8522, 0.492, 0.2051], ["N", 0.266, 0.0507, 0.085], ["Ti", 0.9433, 0.1081, 0.0631], ["Ti", 0.4792, 0.3182, 0.8858], ["O", 0.5212, 0.7393, 0.9831], ["N", 0.2875, 0.8223, 0.1421], ["O", 0.1119, 0.2821, 0.2754], ["N", 0.8055, 0.9351, 0.1359], ["Ti", 0.6532, 0.1503, 0.653], ["O", 0.4009, 0.332, 0.7341], ["O", 0.4863, 0.941, 0.1506], ["O", 0.5977, 0.3979, 0.2826], ["N", 0.0119, 0.147, 0.4672], ["O", 0.5721, 0.4261, 0.9787], ["O", 0.1588, 0.3498, 0.7844], ["O", 0.0671, 0.2007, 0.0303], ["Ti", 0.631, 0.7589, 0.4023], ["O", 0.5248, 0.7034, 0.2761], ["Ti", 0.8724, 0.1589, 0.3674], ["Ti", 0.9182, 0.8442, 0.0425], ["O", 0.3628, 0.8166, 0.6882], ["O", 0.0871, 0.7773, 0.9804], ["O", 0.1793, 0.8581, 0.563], ["Ti", 0.3966, 0.1243, 0.4527], ["N", 0.6578, 0.8938, 0.3142], ["O", 0.3873, 0.2075, 0.9458], ["O", 0.3838, 0.9406, 0.4105], ["O", 0.6712, 0.0096, 0.7591], ["O", 0.1558, 0.9478, 0.3275], ["O", 0.0431, 0.9623, 0.099], ["La", 0.2578, 0.1348, 0.7793], ["Ti", 0.4519, 0.7645, 0.1312], ["Ti", 0.6145, 0.2738, 0.3934], ["Ti", 0.6999, 0.0013, 0.4473], ["O", 0.4892, 0.5165, 0.5431], ["N", 0.347, 0.4738, 0.9098], ["O", 0.8896, 0.1878, 0.1988], ["O", 0.6136, 0.3139, 0.5781], ["N", 0.8716, 0.9921, 0.3646], ["N", 0.7209, 0.4625, 0.7396], ["O", 0.3088, 0.6955, 0.4189], ["O", 0.5987, 0.2241, 0.8128], ["N", 0.437, 0.2939, 0.4218], ["Ti", 0.4404, 0.0543, 0.0152], ["La", 0.5522, 0.8376, 0.7776], ["La", 0.1108, 0.3394, 0.4737], ["Ti", 0.9223, 0.5803, 0.0805], ["N", 0.5523, 0.0807, 0.53], ["O", 0.9456, 0.5588, 0.7702], ["O", 0.317, 0.1352, 0.2899], ["O", 0.7281, 0.8544, 0.5267], ["N", 0.7367, 0.5375, 0.5232], ["O", 0.805, 0.1985, 0.7391], ["Ti", 0.616, 0.5789, 0.6449], ["La", 0.1363, 0.724, 0.2764], ["N", 0.6615, 0.1427, 0.2941], ["O", 0.2891, 0.1601, 0.5674], ["La", 0.7307, 0.3412, 0.1239], ["Ti", 0.2988, 0.9711, 0.2504], ["Ti", 0.1991, 0.2157, 0.1603], ["Ti", 0.2581, 0.4633, 0.7548], ["O", 0.8258, 0.214, 0.9746], ["O", 0.9393, 0.3315, 0.6217], ["O", 0.2675, 0.4431, 0.5789], ["O", 0.8014, 0.3406, 0.401]]}, "run_times": ["r²SCAN and HSE06 on the channel's crystal in our DFT code (8 atoms): 8 s on 16 vCPUs (Intel Xeon).", "melt, quench and vibrations of the glass with PET-MAD, 6 runs (106 atoms): 1,909 to 2,407 s each on 4 vCPUs (AMD EPYC).", "r²SCAN relaxation of the glass in our DFT code, 6 runs (106 atoms): 235 to 516 s each on 16 vCPUs (Intel Xeon).", "levels of the glass in our DFT code, once with HSE06 and twice with dielectric-dependent PBE0, 6 runs (106 atoms): 473 to 537 s each on 16 vCPUs (Intel Xeon).", "melt and quench of the insulator on the channel with PET-MAD, 10 runs (274 atoms): 665 to 1,667 s each on 16 vCPUs (AMD EPYC, Intel Xeon).", "r²SCAN relaxation of the stack in our DFT code, 10 runs (370 atoms): 268 to 507 s each on 16 vCPUs (Intel Xeon)."]}